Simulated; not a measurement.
{"formula": "InGa3O6", "space_group": "P-1", "property": "point defect", "of": {"defect": "O vacancy", "site": ["O", "2i", 0.2392, 0.3233, 0.4042]}, "method": {"name": "r²SCAN supercell at one k-point, searched from several starting structures in PBEsol, corrected for its size, and set against HSE06's band edges", "program": "VASP 6.6.1, with our DFT code for the band edges and the permittivity, and pydefect 0.10.1 for the correction", "known_error": "Seven anion vacancies' levels were 0.6 eV from measured ones on average; formation energies were 0.5 eV off for Schottky and Frenkel pairs, nearly all in halides, and a like calculation of neutral oxygen vacancies was 0.8 eV off."}, "notes": ["Charges from +2 to 0 were calculated, in a supercell of 80 atoms whose images lie 9.7 Å apart. There, at one mean-value k-point, away from Γ, VASP relaxed ten defect structures with PBEsol, and then, with r²SCAN, the best at each charge that the defect held. A relaxation stops, often at its first step in the second functional, once it is predicted to gain under 4 meV more in the first or 8 meV in the second, and that gain is counted. One that runs out of steps may have up to 50 meV left. The size correction (after Kumagai and Oba) uses a static permittivity of 9.4 to 12.1 by axis. Of three sites it is on the one that is lowest at a charge of +2, by 0.25 and 0.39 eV in PBEsol. Its other charges were started only there, and on another site its levels may differ. Of the six sites that O has, only three were calculated.", "The remaining notes are on the crystal's structure and ground state.", "The gap in r²SCAN is typically 20 to 30% too narrow, by our tests."], "caution": "Some of these results are doubtful; see the notes after them.", "values": {"host_band_gap_eV": 3.76, "stable_charges": [2, 0], "further_charges_may_be_stable": true, "transition_levels": [{"charges": "+2/0", "above_valence_band_eV": 2.6, "below_conduction_band_eV": 1.16}], "formation_energy_with_fermi_level_at_valence_band_top_eV": {"+2": -3.89, "+1": -1.06, "0": 1.31}, "formation_energy_with_fermi_level_in_mid_gap_eV": -0.13, "growth_for_these_energies": {"favours_the_defect": "most", "chemical_potentials_from_elements_at_0_K_eV": {"O": -3.09}, "in_equilibrium_with": ["the phases into which the crystal would decompose, in its place", "elemental In", "solid Ga₂O₃ from the Materials Project"]}, "opposite_growth": {"chemical_potentials_from_elements_at_0_K_eV": {"O": -1.1}, "in_equilibrium_with": ["the phases into which the crystal would decompose, in its place", "O₂ gas at 1000 K and 1 bar"], "adds_to_formation_energy_eV": 1.99}, "capture_of_a_carrier": {"charge_before": 0, "captures": "hole", "zero_phonon_line_eV": 2.37, "relaxation_energy_eV": 1.05, "mean_phonon_energy_meV": 43, "huang_rhys_factor": 24.3, "classical_barrier_to_nonradiative_capture_eV": 0.42, "emission_peak_if_radiative_eV": 1.32, "emission_width_at_300_K_eV": 0.61}}, "structure": {"cell": {"a": 6.289, "b": 6.498, "c": 6.677, "alpha": 72, "beta": 61.95, "gamma": 75.79}, "sites": [["In", "2i", 0.0768, 0.3118, 0.195], ["Ga", "2i", 0.1081, 0.1729, 0.7089], ["Ga", "2i", 0.4052, 0.8117, 0.2941], ["Ga", "2i", 0.4222, 0.6883, 0.8169], ["O", "2i", 0.0628, 0.6664, 0.0614], ["O", "2i", 0.1295, 0.9665, 0.2635], ["O", "2i", 0.2392, 0.3233, 0.4042], ["O", "2i", 0.3013, 0.6778, 0.6035], ["O", "2i", 0.3683, 0.0101, 0.7688], ["O", "2i", 0.4555, 0.3527, 0.9321]], "relaxed_in": "r²SCAN", "starting_structure": "an ordered model of a disordered alloy, made by putting other elements into a structure from the Materials Project or the Crystallography Open Database and relaxing it with the learned potential PET-OMat"}, "ground_state": {"method": "r²SCAN", "program": "our DFT code", "energy_above_hull_meV_per_atom": 12, "magnetic_order": "none"}, "notes_on_the_results": {"notes": ["Aligned by the mean electrostatic potential, HSE06's valence-band top lies 0.84 eV below r²SCAN's, and its conduction-band bottom 0.29 eV above r²SCAN's, whose gap is 2.63 eV with the supercell's settings. Unless it is said below, a deep level stays put while those edges move, so its depth changes by that edge's shift.", "The level (+2/0) takes more than one electron at once (negative U), and there the charge +1 lies 0.23 eV higher.", "At a charge of +2, one Ga atom nearby moves 1.1 Å away from the site, and then has 3 O at 1.83 Å. At a charge of 0, its 2 nearest Ga (at first 1.83 to 1.94 Å away) move by up to 0.2 Å outwards and 0.2 Å inwards, and its nearest In (at first 2.11 Å away) moves about 0.25 Å inwards.", "These energies put the crystal 12 meV per atom above its competing phases of other formulas, which is within the functional's error, so it is taken as level with them, which narrows the chemical potentials' range or fixes them.", "At a charge of 0 the defect can capture a hole from the valence-band top, which frees 2.37 eV. The atoms then move, by 3.9 amu^½ Å in mass-weighted distance, and give 1.05 eV to phonons, so the emission peaks at 1.32 eV. Of that relaxation, 0.31 eV is the correction for the cell's size, mostly for the ions' polarisation beyond it. The motion and its forces are only those within the cell. By the forces that set off that motion, the phonons' mean energy is 43 meV, and so the Huang–Rhys factor is 24. That makes the band 0.50 eV wide at half its height in the cold, and 0.61 eV at 300 K. The two states' parabolas cross 0.42 eV up, which is the classical barrier to capture without light. Any error in HSE06's gap passes into these energies. This capture is at the level (+1/0), 2.37 eV above the valence-band top and 1.39 eV below the conduction-band bottom. That isn't among the levels above, since the state at a charge of +1 misses being stable by 0.23 eV where it comes nearest. In that state, with one unpaired electron and 50% of the atoms' spin on one Ga, one O and one In, its 2 nearest Ga (at first 1.83 to 1.94 Å away) move by up to 0.3 Å outwards, and its nearest In (at first 2.11 Å away) moves by under 0.05 Å on average. Stiff modes rule the phonons' mean energy, so the Huang–Rhys factor is a lower bound. The hole is taken from its band's edge, though by this method it first traps itself in this crystal, by 0.55 eV, which would lower the zero-phonon line by as much. In our tests in GaN, this method's emission peaks were 0.15 to 0.9 eV too low.", "No run was made at a negative charge, since the search stops where PBEsol shows no level of the defect's own for more electrons, so such a state isn't ruled out.", "O₂ is taken as no richer than at 1000 K and 1 bar, and all else is at 0 K. With the Fermi level less than 1.95 eV above the valence-band top its energy is below zero, so it would form until it had pushed the Fermi level back.", "Only the nearest neighbours are listed, so longer bonds may be left out. HSE06 often makes so wide a gap too narrow, by a few tenths of an eV or, in the widest, by over 2 eV, so levels may lie further from one edge or both than is given, and one just inside the true gap may be missed. The edges' error also passes into the formation energies of charged states, and of those with a shallow or localised carrier."]}, "run_times": {"this_property": ["Our DFT code, r²SCAN single point (20 atoms, 48 k-points): 10 s on 4 vCPUs (AMD EPYC).", "Our DFT code, HSE06 single point with band energies (20 atoms, 48 k-points, bands at 3 k-points): 2.9 min on 16 vCPUs (AMD EPYC).", "Our DFT code, r²SCAN single point with band energies (20 atoms, 100 k-points, bands at 4 k-points): 9 s on 16 vCPUs (AMD EPYC).", "Our DFT code, r²SCAN DFPT Γ-point phonons, permittivity and Born charges with their ground state (20 atoms, 80 k-points, 80-point k-mesh for the density and further k-points of its own for the field's response): 2.5 min on 16 vCPUs (AMD EPYC).", "pydefect, finite-size charge corrections, 10 runs: 2 to 3 s each on 4 vCPUs (Intel Xeon), summing to 21 s.", "Its runs, timed or not, include those on the perfect crystal, and any on an element, but not those behind its hull of competing phases."]}}